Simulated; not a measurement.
{"property": "migration barrier of a dopant or an impurity", "host": "Si", "host_structure": "diamond-cubic", "guest": "Ge", "defect": "interstitial Ge", "charge": 0, "unpaired_electrons": 0, "choice_of_charge": "A rough first look in r²SCAN tried the charges +4, +2 and 0, and set aside +4, for which it had no lowest form that held its carriers. This one was taken as the lowest of the rest over part of the gap. It needn't be the stable one at a given Fermi level.", "definition": "The highest point of the lowest path that was found on which the guest can travel without end in at least one direction, counted from the defect's lowest form (a form is a relaxed local minimum), at a fixed charge and spin. As for diffusion in equilibrium, the path needn't pass through that form, though a guest that starts there has to get out of it first. The guest may take a host atom's site while that atom stays beside it (within 3.3 Å for the lowest form, unless the path has a lower one, and about 4.7 Å on the way, or 0.3 Å more in the larger cell). It leaves out the energy to form the defect, and any trapping at others.", "method": "Plane-wave PAW DFT in our DFT code, on the host's r²SCAN lattice, with the supercell fixed and all atoms free. Forms were relaxed from many starts and joined by climbing-image elastic bands, in r²SCAN at 420 eV, in 64 sites with 2×2×2 k-points. The search then went on from its low forms and hops in 216 sites with one mean-value k-point. In all it took 198 relaxations and 158 bands in r²SCAN. r²SCAN's barrier is from single points on the deciding structures, at 520 eV with 2×2×2 k-points. HSE06's adds to each of those the change from r²SCAN to HSE06 in the 64-site cell, where both relaxed the forms and the bands. HSE06 had no search of its own. The barrier has no spin polarisation. Single points at 420 eV, with the searches' k-points, then tested the lowest form and the highest saddle against r²SCAN's triplet and, if that lay under 2.5 eV above, against a start with opposite spins. Warnings about magnetism can come from those. There is no zero-point, thermal, spin–orbit or added dispersion term.", "known_errors": "Against measured barriers of interstitials, r²SCAN missed 13 in covalent semiconductors, mostly silicon, by 0.11 eV on average (at worst 0.75 too low); 5 of H, Li and He in TiO₂, SnO₂ and In₂O₃ by 0.42 eV on average (at worst 1.15 too low); and 10 loosely measured ones, most in nitrides, by 0.43 eV on average (at worst 1.15 too low). HSE06 did about as well. None was of a halogen or in HfO₂, ZrO₂ or Al₂O₃, and a measured barrier can include trapping or be along a harder direction. The search can miss a lower form or path. A second one, with other random starts and twice the effort, moved 3 of 97 barriers by over 0.1 eV. VASP, on the same structures, came within 0.02 eV of 18 r²SCAN barriers of closed-shell defects in hosts with a gap, on average, and 0.11 at worst.", "migration_barrier_eV": {"r2SCAN": 0.45, "HSE06": 0.56}, "r2SCAN_barrier_is_for_travel": "in all three dimensions", "directions": {"about": "These are r²SCAN's as relaxed, and those by extent count from form A. Directions and planes are in the conventional cell, and stand for their equivalents, which together may span more dimensions than one path does. All but the lowest had a lighter search, and so are upper bounds.", "r2SCAN_barriers_by_extent_of_travel_eV": {"in all three dimensions": 0.43}}, "path": {"about": "Structures and energies here are r²SCAN's as relaxed, before the final single points, and energies count from form A. A letter stands for all of a form's copies by symmetry, and a hop may be taken either way. Up to five of the lowest forms are listed, with those on the path. Other atoms than those named may lie well off their sites.", "forms": {"A": {"r2SCAN_energy_eV": 0.0, "is": "Ge between the sites. Nearest to the guest are 4 Si at 2.36 to 2.56 Å and 3 Si at 2.85 to 2.91 Å."}, "B": {"r2SCAN_energy_eV": 0.08, "is": "Ge on a site of Si, with a displaced Si atom 2.4 Å from it. Nearest to the guest are 4 Si at 2.36 to 2.40 Å."}, "C": {"r2SCAN_energy_eV": 0.15, "is": "Ge on a site of Si, with a displaced Si atom 2.4 Å from it. Nearest to the guest are 5 Si at 2.38 to 2.57 Å."}, "D": {"r2SCAN_energy_eV": 0.16, "is": "Ge on a site of Si, with a displaced Si atom 2.6 Å from it. Nearest to the guest are 5 Si at 2.39 to 2.56 Å."}, "E": {"r2SCAN_energy_eV": 0.32, "is": "Ge between the sites. Nearest to the guest are 6 Si at 2.41 to 2.43 Å."}}, "hops": [{"hop": 1, "between": ["A", "E"], "largest_moves": "Si by 1.3 Å and Ge by 1.1 Å", "r2SCAN_energies_along_it_eV": [0.0, 0.14, 0.43, 0.33, 0.33], "is_the_highest": true}, {"hop": 2, "between": ["E", "E"], "largest_moves": "Ge by 0.4 Å", "r2SCAN_energies_along_it_eV": [0.37, 0.36, 0.35, 0.36, 0.37]}], "a_sequence_of_hops_that_repeats": [1, 2, 1], "at_the_highest_saddle": "Nearest to the guest are 6 Si at 2.34 to 2.69 Å."}, "other_spins_with_energies_over_this_lowest_form": [{"unpaired_electrons": 2, "lowest_form_eV": {"r2SCAN_in_the_smaller_cell": 0.38}, "top_of_its_path_eV": {"r2SCAN_in_the_smaller_cell": 0.65}}], "r2SCAN_as_relaxed_by_sites_in_the_supercell_eV": {"64": 0.48, "216": 0.43, "64, for the larger cell's form and saddle": 0.49}, "structures": {"about": "The cells are the host's r²SCAN ones. The atoms are those within 4.5 Å of the guest, in Å from it, as r²SCAN relaxed them. The saddle needn't lie beside the lowest form.", "space_group": "Fd-3m (227)", "conventional_cell_ang": [[5.444, 0.0, 0.0], [0.0, 5.444, 0.0], [0.0, 0.0, 5.444]], "supercell_ang": [[0.0, -16.332, 0.0], [-16.332, 0.0, 0.0], [0.0, 0.0, -16.332]], "lowest_form": ["Ge 0.00 0.00 0.00", "Si 0.62 0.63 2.19", "Si -1.73 -1.73 0.00", "Si -2.37 0.54 -0.75", "Si 0.54 -2.37 -0.79", "Si 1.95 1.94 0.75", "Si -0.84 1.84 -2.03", "Si 1.87 -0.88 -2.05", "Si 0.52 3.21 -0.65", "Si 3.21 0.49 -0.65", "Si 0.49 0.46 -3.41", "Si -2.36 -2.35 2.14", "Si 1.87 -0.90 3.44", "Si -0.89 1.87 3.46", "Si 1.84 -3.63 0.71", "Si -3.63 1.84 0.73", "Si -3.64 -0.95 -2.05", "Si -0.92 -3.68 -2.07", "Si -2.24 3.20 2.06", "Si 3.21 -2.25 2.05"], "highest_saddle": ["Ge 0.00 0.00 0.00", "Si -0.72 1.93 1.10", "Si -2.31 -0.01 -0.49", "Si 0.59 0.16 2.40", "Si -0.87 -1.34 -1.96", "Si 2.00 -1.25 0.97", "Si 0.57 -2.59 -0.45", "Si 1.88 1.52 -1.74", "Si 0.64 3.05 -0.41", "Si 0.54 0.15 -3.16", "Si 3.31 0.17 -0.41", "Si -3.60 -1.26 0.97", "Si -0.82 -1.19 3.68", "Si -2.15 -2.55 2.30", "Si -0.80 -3.91 0.93", "Si -3.52 1.54 -1.78", "Si 1.95 1.60 3.68", "Si -2.26 3.00 2.42"]}, "warnings_in_any_run_including_those_set_aside": {"cutoff_below_recommended": "The cutoff of 420 eV is below the recommended 500 eV.", "neb_end_point": "The last end point has a residual force of 0.104 eV/Å, so the barrier from this end point is underestimated.", "lost_moment": "An atom or the cell lost its initial magnetic moment.", "changed_spin": "The magnetic moment of an atom or the cell changed by 0.1 Bohr magnetons between two SCF runs.", "neb_electronic_states": "The barrier may be based on energies from two different electronic states.", "barrier_in_doubt": "The path is highest at an end point, so it has no barrier, to the accuracy of force_tolerance.", "band_order_not_read": "Two electronic states cross at the path's highest point.", "gap_may_close": "The band gap may be spurious or overestimated because this calculation uses exact exchange with too few k-points."}, "run_times": ["a first look at one charge, with several r²SCAN relaxations side by side, in our DFT code (65 atoms): 199 s on 16 vCPUs (AMD EPYC).", "a stretch of the search, which is many r²SCAN relaxations and elastic bands, in our DFT code, 12 runs (65 to 217 atoms): 2,859 to 7,622 s each on 16 vCPUs (AMD EPYC, Intel Xeon).", "r²SCAN single point, in our DFT code, 6 runs (65 atoms): 23 to 41 s each on 16 vCPUs (AMD EPYC, Intel Xeon).", "r²SCAN single point, at the higher cutoff and on the finer mesh, in our DFT code, 6 runs (217 atoms): 138 to 177 s each on 16 vCPUs (AMD EPYC).", "relaxations in r²SCAN and then in HSE06, in our DFT code, 3 runs (65 atoms): 95 to 110 s each on 16 vCPUs (AMD EPYC).", "elastic bands in r²SCAN and then in HSE06, with their ends' relaxations, in our DFT code, 3 runs (65 atoms): 315 to 468 s each on 16 vCPUs (AMD EPYC).", "HSE06 single point, in our DFT code (65 atoms): 69 s on 16 vCPUs (AMD EPYC).", "r²SCAN single points that test a closed shell against spin-polarised states, in our DFT code (217 atoms): 383 s on 16 vCPUs (AMD EPYC).", "r²SCAN and HSE06 single points that test a closed shell against spin-polarised states, in our DFT code, 2 runs (65 atoms): 521 to 562 s each on 16 vCPUs (AMD EPYC)."]}